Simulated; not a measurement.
{"formula": "Li16Nb2ON8", "space_group": "R-3", "property": "infrared spectrum", "method": {"name": "r²SCAN, from the harmonic vibrations at Γ and the Born charges", "program": "dft", "known_error": "In our tests of r²SCAN on 200 measured infrared and Raman lines of 41 crystals, half of the frequencies were within 1.6% and nine in ten within 7%, soft ones worst, but no intensity was compared with a measurement."}, "notes": ["By symmetry, the optical modes are 13Ag + 13Eg, seen in Raman spectra alone; and 13Au + 13Eu, seen in infrared spectra alone.", "Only a few kinds of bond are examined in naming a mode's motion, so it may also stretch others.", "The lines are at their harmonic, transverse frequencies. Stability away from Γ wasn't calculated. Intensities are areas, averaged over directions and for a mole of the formula as it's written. A relative one has the largest as 100, and is null where symmetry forbids the line. Brackets give the direction of the field that is absorbed. Only the main shares of the kinetic energy are given.", "The remaining notes are on the crystal's structure and ground state.", "The gap in r²SCAN is typically 20 to 30% too narrow, by our tests."], "structure": {"cell": {"a": 5.941, "c": 25.288}, "sites": [["Li", "6c", 0, 0, 0.0776], ["Li", "6c", 0, 0, 0.4173], ["Li", "18f", 0.0071, 0.3665, 0.3096], ["Li", "18f", 0.0231, 0.3879, 0.8084], ["Nb", "6c", 0, 0, 0.2495], ["O", "3a", 0, 0, 0], ["N", "6c", 0, 0, 0.3267], ["N", "18f", 0.001, 0.3123, 0.2246]], "relaxed_in": "r²SCAN", "starting_structure": "a calculated one from the Materials Project"}, "values": {"infrared_active_lines": 26, "strongest_line_cm-1": 691, "its_intensity_km_per_mol": 4431, "total_intensity_km_per_mol": 17916, "highest_polar_longitudinal_frequency_cm-1": 815, "lines": [{"frequency_cm-1": 151, "symmetry": "Eg", "relative_intensity": null, "raman_active": true, "kinetic_energy": "Nb 68%, N 24%", "motion": "shifts NbN₄ groups"}, {"frequency_cm-1": 190, "symmetry": "Ag", "relative_intensity": null, "raman_active": true, "kinetic_energy": "Nb 75%, N 17%", "motion": "shifts NbN₄ groups"}, {"frequency_cm-1": 192, "symmetry": "Eu (⊥ c)", "relative_intensity": 6, "raman_active": false, "kinetic_energy": "Li 84%"}, {"frequency_cm-1": 203, "symmetry": "Au (∥ c)", "relative_intensity": 2, "raman_active": false, "kinetic_energy": "Li 94%"}, {"frequency_cm-1": 233, "symmetry": "Eu (⊥ c)", "relative_intensity": 5, "raman_active": false, "kinetic_energy": "Li 63%, N 22%"}, {"frequency_cm-1": 245, "symmetry": "Eg", "relative_intensity": null, "raman_active": true, "kinetic_energy": "Li 86%"}, {"frequency_cm-1": 247, "symmetry": "Ag", "relative_intensity": null, "raman_active": true, "kinetic_energy": "Li 92%"}, {"frequency_cm-1": 255, "symmetry": "Au (∥ c)", "relative_intensity": 3, "raman_active": false, "kinetic_energy": "Li 51%, Nb 28%"}, {"frequency_cm-1": 269, "symmetry": "Eg", "relative_intensity": null, "raman_active": true, "kinetic_energy": "Li 85%"}, {"frequency_cm-1": 273, "symmetry": "Eu (⊥ c)", "relative_intensity": 2, "raman_active": false, "kinetic_energy": "Li 55%, N 33%"}, {"frequency_cm-1": 282, "symmetry": "Ag", "relative_intensity": null, "raman_active": true, "kinetic_energy": "Li 65%, N 35%"}, {"frequency_cm-1": 287, "symmetry": "Au (∥ c)", "relative_intensity": 0, "raman_active": false, "kinetic_energy": "N 52%, Li 48%"}, {"frequency_cm-1": 318, "symmetry": "Eg", "relative_intensity": null, "raman_active": true, "kinetic_energy": "N 66%, Li 27%"}, {"frequency_cm-1": 321, "symmetry": "Eu (⊥ c)", "relative_intensity": 2, "raman_active": false, "kinetic_energy": "N 40%, Li 36%"}, {"frequency_cm-1": 324, "symmetry": "Au (∥ c)", "relative_intensity": 1, "raman_active": false, "kinetic_energy": "Li 53%, N 36%"}, {"frequency_cm-1": 343, "symmetry": "Ag", "relative_intensity": null, "raman_active": true, "kinetic_energy": "Li 53%, N 47%"}, {"frequency_cm-1": 362, "symmetry": "Eu (⊥ c)", "relative_intensity": 29, "raman_active": false, "kinetic_energy": "Li 50%, N 34%"}, {"frequency_cm-1": 371, "symmetry": "Eg", "relative_intensity": null, "raman_active": true, "kinetic_energy": "Li 83%, N 17%"}, {"frequency_cm-1": 381, "symmetry": "Au (∥ c)", "relative_intensity": 9, "raman_active": false, "kinetic_energy": "Li 64%, N 27%"}, {"frequency_cm-1": 386, "symmetry": "Eg", "relative_intensity": null, "raman_active": true, "kinetic_energy": "N 51%, Li 48%"}, {"frequency_cm-1": 389, "symmetry": "Eu (⊥ c)", "relative_intensity": 12, "raman_active": false, "kinetic_energy": "N 58%, Li 28%", "motion": "bends NbN₄ groups"}, {"frequency_cm-1": 396, "symmetry": "Ag", "relative_intensity": null, "raman_active": true, "kinetic_energy": "Li 71%, N 26%"}, {"frequency_cm-1": 410, "symmetry": "Au (∥ c)", "relative_intensity": 13, "raman_active": false, "kinetic_energy": "O 41%, Li 35%, N 23%"}, {"frequency_cm-1": 412, "symmetry": "Eu (⊥ c)", "relative_intensity": 15, "raman_active": false, "kinetic_energy": "Li 51%, N 26%, O 20%"}, {"frequency_cm-1": 424, "symmetry": "Eg", "relative_intensity": null, "raman_active": true, "kinetic_energy": "N 55%, Li 45%"}, {"frequency_cm-1": 428, "symmetry": "Eu (⊥ c)", "relative_intensity": 2, "raman_active": false, "kinetic_energy": "Li 74%, N 16%"}, {"frequency_cm-1": 432, "symmetry": "Ag", "relative_intensity": null, "raman_active": true, "kinetic_energy": "Li 66%, N 33%"}, {"frequency_cm-1": 448, "symmetry": "Eg", "relative_intensity": null, "raman_active": true, "kinetic_energy": "Li 66%, N 32%"}, {"frequency_cm-1": 456, "symmetry": "Eu (⊥ c)", "relative_intensity": 2, "raman_active": false, "kinetic_energy": "Li 68%, N 23%"}, {"frequency_cm-1": 468, "symmetry": "Ag", "relative_intensity": null, "raman_active": true, "kinetic_energy": "Li 59%, N 41%"}, {"frequency_cm-1": 468, "symmetry": "Au (∥ c)", "relative_intensity": 1, "raman_active": false, "kinetic_energy": "Li 82%"}, {"frequency_cm-1": 481, "symmetry": "Eg", "relative_intensity": null, "raman_active": true, "kinetic_energy": "Li 92%"}, {"frequency_cm-1": 485, "symmetry": "Au (∥ c)", "relative_intensity": 41, "raman_active": false, "kinetic_energy": "Li 59%, N 35%"}, {"frequency_cm-1": 497, "symmetry": "Ag", "relative_intensity": null, "raman_active": true, "kinetic_energy": "Li 92%"}, {"frequency_cm-1": 507, "symmetry": "Eu (⊥ c)", "relative_intensity": 62, "raman_active": false, "kinetic_energy": "Li 73%, N 25%"}, {"frequency_cm-1": 519, "symmetry": "Ag", "relative_intensity": null, "raman_active": true, "kinetic_energy": "Li 98%"}, {"frequency_cm-1": 527, "symmetry": "Eg", "relative_intensity": null, "raman_active": true, "kinetic_energy": "Li 72%, N 25%"}, {"frequency_cm-1": 529, "symmetry": "Au (∥ c)", "relative_intensity": 17, "raman_active": false, "kinetic_energy": "Li 88%"}, {"frequency_cm-1": 552, "symmetry": "Eu (⊥ c)", "relative_intensity": 23, "raman_active": false, "kinetic_energy": "Li 95%"}, {"frequency_cm-1": 559, "symmetry": "Ag", "relative_intensity": null, "raman_active": true, "kinetic_energy": "Li 92%"}, {"frequency_cm-1": 582, "symmetry": "Eg", "relative_intensity": null, "raman_active": true, "kinetic_energy": "Li 94%"}, {"frequency_cm-1": 584, "symmetry": "Eu (⊥ c)", "relative_intensity": 14, "raman_active": false, "kinetic_energy": "Li 87%"}, {"frequency_cm-1": 589, "symmetry": "Au (∥ c)", "relative_intensity": 4, "raman_active": false, "kinetic_energy": "Li 94%"}, {"frequency_cm-1": 590, "symmetry": "Eg", "relative_intensity": null, "raman_active": true, "kinetic_energy": "Li 85%"}, {"frequency_cm-1": 618, "symmetry": "Au (∥ c)", "relative_intensity": 3, "raman_active": false, "kinetic_energy": "Li 86%"}, {"frequency_cm-1": 632, "symmetry": "Ag", "relative_intensity": null, "raman_active": true, "kinetic_energy": "Li 98%"}, {"frequency_cm-1": 676, "symmetry": "Eg", "relative_intensity": null, "raman_active": true, "kinetic_energy": "N 76%", "motion": "stretches Nb–N antisymmetrically"}, {"frequency_cm-1": 691, "symmetry": "Eu (⊥ c)", "relative_intensity": 100, "raman_active": false, "kinetic_energy": "N 76%", "motion": "stretches Nb–N antisymmetrically"}, {"frequency_cm-1": 716, "symmetry": "Ag", "relative_intensity": null, "raman_active": true, "kinetic_energy": "N 80%", "motion": "stretches Nb–N antisymmetrically"}, {"frequency_cm-1": 724, "symmetry": "Au (∥ c)", "relative_intensity": 35, "raman_active": false, "kinetic_energy": "N 77%", "motion": "stretches Nb–N antisymmetrically"}, {"frequency_cm-1": 801, "symmetry": "Ag", "relative_intensity": null, "raman_active": true, "kinetic_energy": "N 98%", "motion": "stretches Nb–N symmetrically"}, {"frequency_cm-1": 813, "symmetry": "Au (∥ c)", "relative_intensity": 0, "raman_active": false, "kinetic_energy": "N 92%", "motion": "stretches Nb–N symmetrically"}]}, "ground_state": {"method": "r²SCAN", "program": "dft", "energy_above_hull_meV_per_atom": 0, "magnetic_order": "none"}, "notes_on_the_results": {"notes": ["The Born charges, as means over directions and each element's atoms, are 0.92 for Li, 2.96 for Nb, −1.95 for O and −2.34 for N. A line's dipole needn't follow from the mean Born charges, since their principal values run from 0.56 to 1.23 for Li and from −3.67 to −1.58 for N."]}, "run_times": {"this_property": ["r²SCAN DFPT Γ-point phonons, permittivity and Born charges with their ground state (27 atoms, 49 k-points, further k-points of its own for the field's response): 28 s on 16 vCPUs (AMD EPYC)."]}}